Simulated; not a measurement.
{"formula": "Zr5Ge3", "space_group": "P6_3/mcm", "property": "relaxed structure and ground state", "method": {"name": "r²SCAN+rVV10", "program": "dft", "in_general": "The crystal is relaxed with density functional theory in a plane-wave PAW code, using r²SCAN+rVV10, with spin. That is r²SCAN, a meta-GGA functional, with the nonlocal rVV10 term for dispersion forces. DFT starts from a learned potential's guess (PET-MAD or PET-OMat) where that lies near the starting structure, and from the starting structure too where the guess goes far. A few collinear magnetic orders are tried wherever a moment survives, and the relaxation keeps the starting symmetry unless such an order lowers it. All this is at 0 K, for perfectly ordered crystals, without zero-point energy, spin–orbit coupling or a Hubbard U."}, "structure": {"cell": {"a": 8.064, "c": 5.595}, "sites": [["Zr", "4d", "1/3", "2/3", 0], ["Zr", "6g", 0.2537, 0, 0.25], ["Ge", "6g", 0.6122, 0, 0.25]], "relaxed_in": "r²SCAN+rVV10", "starting_structure": "a calculated one from the Materials Project", "before_relaxation": {"space_group": "P6_3/mcm", "cell": {"a": 8.077, "c": 5.62}, "sites": [["Zr", "4d", "1/3", "2/3", 0], ["Zr", "6g", 0.2541, 0, 0.25], ["Ge", "6g", 0.6119, 0, 0.25]]}}, "values": {"volume_Å3_per_atom": 19.7, "density_g_per_cm3": 7.1, "formation_energy_eV_per_atom": -0.898, "cohesive_energy_eV_per_atom": 6.16, "band_gap_eV": 0.0, "magnetic_order": "none"}, "notes_on_the_results": {"notes": ["Relaxed Zr₅Ge₃: space group P6_3/mcm, 16 atoms in the primitive cell, 19.70 Å³ per atom, 7.10 g/cm³", "Neighbours: Zr1 has 8 Zr (2 at 2.80 and 6 at 3.36 Å) and 6 Ge at 2.86 Å. Zr2 has 5 Ge (2 at 2.75, 1 at 2.89 and 2 at 3.00 Å) and 10 Zr (4 at 3.36, 4 at 3.47 and 2 at 3.54 Å). Ge has 9 Zr at 2.75 to 3.00 Å. The shortest Ge–Ge distance is 3.33 Å.", "Formation energy: −0.898 eV per atom, from ω-Zr (space group P6/mmm, lower in r²SCAN+rVV10 than its usual form) and Ge (space group Fd-3m).", "Magnetism: no moments. No lower state came from starting with parallel spins.", "Band gap (r²SCAN+rVV10): none, so it is a metal. The density of states at the Fermi level, averaged over about 0.1 eV, is 0.41 per eV per atom."]}, "run_times": {"this_calculation": ["r²SCAN+rVV10 single point, 2 runs (16 atoms): 9 s (175 k-points, light settings) and 12 s (36 k-points, spin-polarised) on 4 vCPUs (AMD EPYC).", "r²SCAN+rVV10 single point, 3 runs (16 atoms): from 6 s to 20 s (both of those: 175 k-points, spin-polarised, light settings) on 16 vCPUs, summing to 36 s.", "r²SCAN+rVV10 relaxation (16 atoms, 175 k-points, 5 steps): 7 s on 16 vCPUs (AMD EPYC).", "r²SCAN+rVV10 single point with band energies (16 atoms, 175 k-points, bands at 78 k-points): 8 s on 16 vCPUs (AMD EPYC).", "Together these used 15 vCPU-minutes."]}}